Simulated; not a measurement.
{"formula": "C18H14BrNO", "space_group": "P2_1", "property": "spin–orbit splittings at the band edges", "method": {"name": "r²SCAN with spin–orbit coupling", "program": "dft", "known_error": "In our tests on 11 semiconductors with no atom heavier than tellurium, r²SCAN's split-off energies were typically 5% under the measured ones (in Carrier and Wei, arXiv:cond-mat/0403409), while its gaps are usually too narrow, and its spin splittings have had only one test against measurement (Sakano et al., arXiv:1205.3005)."}, "notes": ["The bands, and so the gap, were made self-consistent with spin–orbit coupling, with no atom moved.", "Coordinates of k are in the reciprocal axes of the conventional cell."], "caution": "The crystal's structure or ground state is in some doubt; see the notes after the results.", "values": {"r²SCAN_gap_without_the_coupling_eV": 1.9, "r²SCAN_gap_with_the_coupling_eV": 1.9, "valence_top_at": "Γ", "conduction_bottom_at": "near k = (0, 0.42, 0.5)", "valence_spin_splitting_meV": 0, "valence_spin_splitting_coefficient_α_eV_Å": "under 0.05", "conduction_spin_splitting_meV": 0}, "structure": {"cell": {"a": 6.067, "b": 8.544, "c": 13.38, "beta": 98.04}, "sites": [["C", "2a", 0.0154, 0, 0.207], ["C", "2a", 0.0874, 0.2553, 0.4617], ["C", "2a", 0.111, 0.008, 0.1174], ["C", "2a", 0.1177, 0.8988, 0.282], ["C", "2a", 0.1502, 0.1566, 0.5418], ["C", "2a", 0.1501, 0.3693, 0.2991], ["C", "2a", 0.2175, 0.2696, 0.3826], ["C", "2a", 0.2774, 0.5852, 0.7073], ["C", "2a", 0.2701, 0.3808, 0.2205], ["C", "2a", 0.2956, 0.9204, 0.1024], ["C", "2a", 0.2997, 0.8088, 0.267], ["C", "2a", 0.3489, 0.0708, 0.5457], ["C", "2a", 0.3918, 0.8175, 0.1771], ["C", "2a", 0.4156, 0.179, 0.3845], ["C", "2a", 0.4123, 0.2201, 0.8405], ["C", "2a", 0.4623, 0.6867, 0.7], ["C", "2a", 0.4638, 0.2892, 0.2193], ["C", "2a", 0.4787, 0.0822, 0.4694], ["H", "2a", 0.065, 0.8231, 0.5424], ["H", "2a", -0.0037, 0.4348, 0.2973], ["H", "2a", 0.0574, 0.8942, 0.3544], ["H", "2a", 0.0474, 0.1453, 0.6015], ["H", "2a", 0.2164, 0.4548, 0.1559], ["H", "2a", 0.2356, 0.4981, 0.6481], ["H", "2a", 0.3012, 0.7231, 0.8497], ["H", "2a", 0.304, 0.2836, 0.8849], ["H", "2a", 0.3647, 0.9311, 0.0323], ["H", "2a", 0.3754, 0.7329, 0.3272], ["H", "2a", 0.3146, 0.1842, 0.7694], ["H", "2a", 0.4017, -0.0056, 0.6094], ["H", "2a", 0.3701, 0.5134, 0.5245], ["H", "2a", 0.4652, 0.1137, 0.8827], ["O", "2a", 0.4318, 0.8006, 0.861], ["N", "2a", 0.1665, 0.5944, 0.7832], ["Br", "2a", 0.0167, 0.6438, 0.9869]], "relaxed_in": "r²SCAN+rVV10", "starting_structure": "a measured one from the Crystallography Open Database"}, "ground_state": {"method": "r²SCAN+rVV10", "program": "dft", "energy_above_hull_meV_per_atom": 215, "magnetic_order": "none"}, "notes_on_the_results": {"notes": ["Without the coupling, neither edge is a threefold level that lies clear of the other bands, so no split-off energy is given.", "Spins at the valence edge: the band's two branches lie within 1 meV of each other. Near Γ they have no splitting that is linear in k, or one with a coefficient under 0.05 eV Å. The fit gives about 0.008, which is too small to be resolved here.", "Spins at the conduction edge: the band's two branches lie within 1 meV of each other. The edge lies 0.061 Å⁻¹ from the zone-boundary point k = (0, 0.5, 0.5), where time reversal makes them meet, and 1.3 meV lower than the band there. That is more than the splitting, so the edge has been moved by something else, and no linear coefficient describes it.", "The remaining notes are on the crystal's structure and ground state.", "Its volume ends 6% smaller than in the measured structure from which it began. The calculation leaves out thermal and zero-point expansion.", "In our tests on crystals of molecules, so narrow a gap in r²SCAN+rVV10 was typically 25 to 40% narrower than HSE06's, which may itself be too narrow."]}, "run_times": {"this_property": ["r²SCAN single point, 2 runs (70 atoms): 19 s (16 k-points) and 39 s (60 k-points) on 16 vCPUs (Intel Xeon).", "r²SCAN single point with band energies, 3 runs (70 atoms, 16 k-points): from 31 s (bands at 32 k-points) to 75 s (bands at 63 k-points) on 16 vCPUs (Intel Xeon), summing to 2.3 min.", "r²SCAN+SOC single point with band energies (70 atoms, 16 k-points, with a search for the band edges over many further k-points): 3.3 min on 16 vCPUs (Intel Xeon).", "Together these used 1.8 vCPU-hours."]}}